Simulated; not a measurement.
{"formula": "BaSr12Ag6", "space_group": "Im-3", "property": "magnetic moments under pressure", "method": {"name": "r²SCAN, from cells of slightly less and more volume with the shape and atoms relaxed, at 0 K", "program": "dft", "known_error": "In our tests of r²SCAN on three strongly magnetic metals, the net moment's fall with pressure was within 12% of the measured one in two of them, but three times too small in YFe₂, and in 29 crystals whose d ln m/d ln V was 1 or more, another meta-GGA found no magnetic order in half, and typically differed by a factor of two in the rest."}, "caution": "The crystal's structure or ground state is in some doubt; see the notes after the results.", "values": {"log_moment_slope_with_log_volume": -0.67, "hydrostatic_bulk_modulus_GPa": 16.4}, "structure": {"cell": {"a": 11.685}, "sites": [["Ba", "2a", 0, 0, 0], ["Sr", "24g", 0, 0.1825, 0.3127], ["Ag", "12e", 0.1187, 0, 0.5]], "relaxed_in": "r²SCAN", "starting_structure": "a calculated one from the Alexandria database"}, "ground_state": {"method": "r²SCAN", "program": "dft", "energy_above_hull_meV_per_atom": 39, "magnetic_order": "ferrimagnetic"}, "notes_on_the_results": {"notes": ["With 2% less and more volume (steps of 0.02 in ln V), and the shape and atoms relaxed, in the same magnetic order, the pressure changes by +0.34 and −0.31 GPa, which is a bulk modulus of 16.4 GPa.", "The integral of the spin density's size, which is 0.21 μB per atom, changes by +1.08% when squeezed and by −1.60% when stretched, so d ln m/d ln V is −0.67. The net moment changes by +0.053 and −0.049 μB per formula unit.", "The remaining notes are on the crystal's structure and ground state.", "DFT often gives a metal weak moments that the real one lacks, so this one's may not be real."]}, "run_times": {"this_property": ["r²SCAN relaxation in a fixed cell, 3 runs (19 atoms, 5×5×5 k-mesh, spin-polarised, 3 steps): 46 s to 2.0 min each on 16 vCPUs, summing to 4.6 min."]}}